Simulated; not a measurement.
{"material": "amorphous Zr₀.₉Si₀.₁O₁.₇₁N₀.₁₉ on monolayer WS₂", "family": "amorphous insulators on monolayer channels", "design": {"channel": "WS2", "host": "Zr", "guest": "Si", "share": 0.1, "nitrogen": 0.1}, "what": "one cell of amorphous Zr₀.₉Si₀.₁O₁.₇₁N₀.₁₉", "formula": "Zr31N6O61Si4", "method": "Quenched from the melt with the learned potential PET-MAD, which also gave the vibrations, and relaxed with its cell in r²SCAN (our DFT code). The gap with vibrations is from one snapshot, so its difference from the gap at rest is noisy. A gap is at Γ. It passes over one filled level for every 20 anions, and up to as many empty ones that are spread over fewer than ten atoms. The optical permittivity is from r²SCAN in VASP.", "check_against_measurements": {"summary": "This method failed its check, against 20 barriers for holes by photoemission on MoS₂ and WS₂ of one or more layers. A change of insulator was 1.31 eV off (root mean square), where 0.5 was allowed and predicting no change gives 1.28. The values were 1.0 eV off, and the worst, one each of TiO₂ and ZnO, 2.5 eV. Three changes of channel on silica were 0.95 eV off, against 0.57. Six conduction edges by internal photoemission were from 0.4 eV too low to 1.4 eV too high. These figures are from before hydrogen was tethered to the anions in the melt. The channel's gap, which the barrier for electrons subtracts, is unchecked, as are the density, the permittivity and the bonds.", "properties": {}}, "caveats": ["By our own rule, a cell is partly crystallised if its cations' strongest Bragg peak is over half a perfect crystal's. Glassy ones have 0.15 to 0.4 of it, and some lie between.", "The hybrid's gaps of these glasses can miss those of real films by about 2 eV either way. Silica's is 9.9 eV against a measured 8.9 (Afanas'ev and Stesmans, 2000)."], "quench_ps": 14.1, "partly_crystallised": false, "density_g_cm3": 4.919, "optical_permittivity_zz": 4.502, "gap_ev": {"r2scan": 3.724, "hse06": 4.671, "dielectric_dependent_pbe0": 5.188, "dielectric_dependent_pbe0_with_vibrations": 4.936}, "cations": {"Si": {"anions_around": 4.0, "median_bond_angstrom": 1.639}, "Zr": {"anions_around": 6.387, "median_bond_angstrom": 2.141}}, "largest_force_left_ev_angstrom": 0.028, "structure_from_learned_potential": {"lattice_angstrom": [[11.114, 0.0, 0.0], [0.0, 11.114, 0.0], [0.0, 0.0, 11.114]], "sites_fractional": [["Si", 0.777, 0.1664, 0.5024], ["O", 0.2732, 0.6664, 0.1658], ["Zr", 0.9684, 0.7793, 0.0765], ["O", 0.6072, 0.4806, 0.4579], ["Zr", 0.7061, 0.731, 0.8382], ["O", 0.9085, 0.1694, 0.5601], ["O", 0.7633, 0.1841, 0.3584], ["Zr", 0.7063, 0.7048, 0.2877], ["O", 0.8357, 0.8069, 0.219], ["O", 0.534, 0.6488, 0.2663], ["O", 0.5956, 0.421, 0.6974], ["Zr", 0.4919, 0.3112, 0.0518], ["O", 0.5797, 0.7955, 0.9653], ["O", 0.8631, 0.4827, 0.7477], ["O", 0.7536, 0.0559, 0.1687], ["Zr", 0.7183, 0.4113, 0.8467], ["Zr", 0.1766, 0.0225, 0.2553], ["Zr", 0.897, 0.6462, 0.6087], ["Si", 0.7928, 0.4265, 0.1212], ["Zr", 0.3517, 0.054, 0.967], ["O", 0.3151, 0.468, 0.3775], ["O", 0.7318, 0.709, 0.6426], ["O", 0.0959, 0.4465, 0.3175], ["O", 0.1447, 0.406, 0.9975], ["Zr", 0.4194, 0.7995, 0.8688], ["O", 0.3627, 0.9568, 0.8198], ["O", 0.8245, 0.6445, 0.4139], ["O", 0.8596, 0.4334, 0.9892], ["O", 0.799, 0.0536, 0.9324], ["Zr", 0.417, 0.8033, 0.2032], ["O", 0.5839, 0.2879, 0.8856], ["Zr", 0.2693, 0.59, 0.6737], ["Zr", 0.6306, 0.87, 0.6018], ["Zr", 0.1145, 0.2237, 0.9742], ["O", 0.5462, 0.782, 0.7401], ["O", 0.704, 0.0416, 0.5275], ["O", 0.6635, 0.5722, 0.8935], ["Zr", 0.1419, 0.1281, 0.6883], ["Zr", 0.4126, 0.103, 0.5488], ["O", 0.8729, 0.3536, 0.2235], ["Zr", 0.9016, 0.1561, 0.2305], ["O", 0.2427, 0.0164, 0.5657], ["N", 0.3554, 0.9648, 0.2645], ["Zr", 0.0123, 0.4757, 0.879], ["O", 0.1471, 0.88, 0.3898], ["O", 0.4546, 0.9172, 0.5474], ["N", 0.3146, 0.1754, 0.3738], ["O", 0.7274, 0.9397, 0.7473], ["Zr", 0.6666, 0.1183, 0.819], ["Zr", 0.1077, 0.7458, 0.8293], ["O", 0.5339, 0.0882, 0.3745], ["O", 0.9731, 0.1785, 0.0683], ["N", 0.0617, 0.637, 0.9816], ["O", 0.6748, 0.8302, 0.4245], ["O", 0.3686, 0.8743, 0.0389], ["Zr", 0.9318, 0.3256, 0.6507], ["O", 0.0202, 0.9994, 0.717], ["O", 0.348, 0.7318, 0.3706], ["O", 0.3725, 0.2376, 0.926], ["Zr", 0.4376, 0.3028, 0.7506], ["Zr", 0.6931, 0.9963, 0.3333], ["O", 0.082, 0.5786, 0.7334], ["N", 0.0417, 0.2976, 0.7999], ["O", 0.9328, 0.469, 0.5174], ["O", 0.7885, 0.2516, 0.7716], ["O", 0.6632, 0.3712, 0.0935], ["O", 0.969, 0.7874, 0.5364], ["O", 0.536, 0.125, 0.6954], ["Zr", 0.4552, 0.5712, 0.4171], ["O", 0.7919, 0.5561, 0.1928], ["Zr", 0.2518, 0.5604, 0.0198], ["Si", 0.6022, 0.3755, 0.5574], ["O", 0.5987, 0.8744, 0.2063], ["Zr", 0.1846, 0.3001, 0.3997], ["N", 0.292, 0.6574, 0.8698], ["Zr", 0.193, 0.6124, 0.3321], ["O", 0.0726, 0.1756, 0.3084], ["O", 0.1814, 0.6441, 0.5069], ["O", 0.479, 0.2981, 0.549], ["Zr", 0.9016, 0.9397, 0.8337], ["O", 0.3152, 0.1951, 0.6756], ["O", 0.4157, 0.6353, 0.5774], ["Zr", 0.9685, 0.8367, 0.3654], ["O", 0.3256, 0.437, 0.7416], ["O", 0.3946, 0.4531, 0.0649], ["O", 0.2314, 0.7838, 0.6872], ["N", 0.8157, 0.8174, 0.9749], ["O", 0.9205, 0.7509, 0.7728], ["O", 0.5585, 0.0493, 0.9574], ["O", 0.2178, 0.107, 0.094], ["Si", 0.418, 0.1045, 0.2856], ["O", 0.1138, 0.2793, 0.5596], ["O", 0.0212, 0.6633, 0.2783], ["Zr", 0.2767, 0.8383, 0.52], ["O", 0.1882, 0.1013, 0.8643], ["O", 0.4566, 0.1718, 0.1609], ["O", 0.0488, 0.8794, 0.9391], ["Zr", 0.6842, 0.9366, 0.0424], ["O", 0.8881, 0.9976, 0.3549], ["O", 0.0502, 0.9087, 0.185], ["Zr", 0.9231, 0.5061, 0.3376], ["O", 0.7247, 0.2962, 0.5505]]}, "structure_after_r2scan": {"lattice_angstrom": [[11.412, -0.117, -0.046], [-0.117, 10.634, 0.35], [-0.046, 0.35, 11.142]], "sites_fractional": [["Si", 0.7703, 0.1696, 0.499], ["O", 0.2678, 0.6659, 0.1699], ["Zr", 0.9675, 0.7781, 0.0793], ["O", 0.631, 0.531, 0.4575], ["Zr", 0.7039, 0.7253, 0.8421], ["O", 0.891, 0.1603, 0.572], ["O", 0.771, 0.1841, 0.3538], ["Zr", 0.6922, 0.6898, 0.303], ["O", 0.8112, 0.8006, 0.2084], ["O", 0.5227, 0.6361, 0.2712], ["O", 0.6144, 0.4289, 0.6936], ["Zr", 0.4969, 0.3213, 0.0408], ["O", 0.5877, 0.7847, 0.9721], ["O", 0.869, 0.4853, 0.7537], ["O", 0.7524, 0.0581, 0.1672], ["Zr", 0.7302, 0.4043, 0.8551], ["Zr", 0.1766, 0.0179, 0.2594], ["Zr", 0.8989, 0.6493, 0.6144], ["Si", 0.7938, 0.4207, 0.128], ["Zr", 0.3534, 0.0591, 0.9691], ["O", 0.2991, 0.4619, 0.3814], ["O", 0.735, 0.7085, 0.6482], ["O", 0.0871, 0.4434, 0.3294], ["O", 0.1449, 0.4053, 0.9998], ["Zr", 0.4277, 0.8032, 0.8754], ["O", 0.366, 0.9646, 0.8185], ["O", 0.8419, 0.6584, 0.4146], ["O", 0.8593, 0.4468, 0.9967], ["O", 0.7947, 0.0501, 0.93], ["Zr", 0.4178, 0.7973, 0.2078], ["O", 0.5893, 0.2847, 0.8799], ["Zr", 0.2625, 0.5947, 0.6853], ["Zr", 0.6279, 0.8632, 0.6005], ["Zr", 0.1106, 0.2198, 0.9715], ["O", 0.5462, 0.7766, 0.7457], ["O", 0.6886, 0.0423, 0.5227], ["O", 0.6529, 0.5575, 0.8951], ["Zr", 0.1667, 0.1111, 0.6845], ["Zr", 0.4187, 0.1063, 0.5348], ["O", 0.8851, 0.3469, 0.2214], ["Zr", 0.908, 0.1384, 0.2303], ["O", 0.249, 0.0173, 0.5499], ["N", 0.3529, 0.9587, 0.2754], ["Zr", 0.0104, 0.4875, 0.8872], ["O", 0.1488, 0.8489, 0.3733], ["O", 0.4555, 0.9177, 0.5455], ["N", 0.317, 0.1822, 0.3609], ["O", 0.7269, 0.9377, 0.7446], ["Zr", 0.6595, 0.1089, 0.8162], ["Zr", 0.107, 0.7746, 0.8192], ["O", 0.5311, 0.1024, 0.3631], ["O", 0.9726, 0.1732, 0.0676], ["N", 0.065, 0.6458, 0.9831], ["O", 0.6603, 0.8214, 0.427], ["O", 0.3744, 0.8709, 0.0408], ["Zr", 0.933, 0.3167, 0.6619], ["O", 0.0507, 0.9685, 0.7307], ["O", 0.3478, 0.7189, 0.3709], ["O", 0.3868, 0.2444, 0.9148], ["Zr", 0.451, 0.3125, 0.7386], ["Zr", 0.6831, 0.9986, 0.3303], ["O", 0.0818, 0.5921, 0.7394], ["N", 0.0349, 0.2999, 0.8121], ["O", 0.9331, 0.4681, 0.5261], ["O", 0.7861, 0.2479, 0.7678], ["O", 0.6715, 0.357, 0.0898], ["O", 0.9815, 0.7931, 0.5393], ["O", 0.5392, 0.1434, 0.679], ["Zr", 0.4448, 0.5552, 0.4308], ["O", 0.7788, 0.5425, 0.2102], ["Zr", 0.2475, 0.5656, 0.0236], ["Si", 0.6199, 0.4076, 0.5512], ["O", 0.5903, 0.8748, 0.2099], ["Zr", 0.1828, 0.2933, 0.4059], ["N", 0.2886, 0.6698, 0.8699], ["Zr", 0.1862, 0.6187, 0.337], ["O", 0.0747, 0.1655, 0.315], ["O", 0.1817, 0.6356, 0.5132], ["O", 0.4838, 0.3614, 0.5281], ["Zr", 0.8981, 0.9413, 0.8328], ["O", 0.3272, 0.207, 0.6516], ["O", 0.405, 0.6422, 0.5786], ["Zr", 0.957, 0.8244, 0.3636], ["O", 0.3318, 0.4381, 0.7489], ["O", 0.3975, 0.4621, 0.0582], ["O", 0.2297, 0.7939, 0.6777], ["N", 0.8202, 0.8081, 0.9701], ["O", 0.9211, 0.7549, 0.7745], ["O", 0.5622, 0.0357, 0.955], ["O", 0.2177, 0.0962, 0.0922], ["Si", 0.4139, 0.1067, 0.2771], ["O", 0.1068, 0.2594, 0.5683], ["O", 0.0144, 0.6616, 0.2637], ["Zr", 0.2845, 0.8309, 0.5095], ["O", 0.2017, 0.11, 0.8627], ["O", 0.4491, 0.1655, 0.1424], ["O", 0.0409, 0.8943, 0.9491], ["Zr", 0.6958, 0.9222, 0.0511], ["O", 0.8684, 0.9816, 0.3647], ["O", 0.0224, 0.9304, 0.1958], ["Zr", 0.9213, 0.4995, 0.3431], ["O", 0.7194, 0.3067, 0.5303]]}, "run_times": ["r²SCAN and HSE06 on the channel in our DFT code, 2 runs (3 to 12 atoms): 22 to 28 s each on 16 vCPUs (AMD EPYC, Intel Xeon).", "melt, quench and vibrations of the glass with PET-MAD, 6 runs (102 atoms): 2,022 to 2,582 s each on 4 vCPUs (AMD EPYC).", "r²SCAN relaxation of the glass in our DFT code, 6 runs (102 atoms): 144 to 319 s each on 16 vCPUs (AMD EPYC, Intel Xeon).", "levels of the glass in our DFT code, once with HSE06 and twice with dielectric-dependent PBE0, 6 runs (102 atoms): 202 to 369 s each on 16 vCPUs (AMD EPYC).", "melt and quench of the film with PET-MAD, 16 runs (125 atoms): 2,022 to 3,255 s each on 4 vCPUs (AMD EPYC).", "relaxation of the sheet on the film with PET-MAD and D3, 16 runs (161 atoms): 455 to 691 s each on 4 vCPUs (AMD EPYC).", "r²SCAN+rVV10 relaxation of the stack in our DFT code, 16 runs (161 atoms): 67 to 342 s each on 16 vCPUs (AMD EPYC, Intel Xeon)."]}